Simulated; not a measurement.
{"material": "P6₃/mmc Ti₂AlC(0001) on R-3m As(0001)", "family": "joints between two conductors", "design": {"substrate": "As", "film": "Ti2AlC", "fit": 1}, "method": "One abrupt interface between two stoichiometric slabs in vacuum, at 0 K, with the film strained to the substrate. Each crystal was relaxed beforehand in r²SCAN+rVV10 in VASP. The learned potential PET-MAD ranked its faces and endings, and with D3 chose the arrangement, and but for a ferromagnet set the film's thinning and inner displacements and each slab's far face, which DFT holds as they are. r²SCAN+rVV10 in our DFT code (PAW, 480 eV, dipole correction) relaxed up to 6 Å on each side of the interface, and the same atoms of each slab alone, for up to three pairs of endings. The values are those of the pair with the highest work of separation less what its two cuts cost in the potential.", "check_against_measurements": {"summary": "The works were compared with published values for 30 pairs. The 6 pairs of solid elements, whose values rest on estimated surface energies, were 0.27 J/m² off (root mean square), but the 24 of a metal on a carbide, nitride or boride, mostly measured as liquid drops and then raised by 28% (the median by which the solid metals' calculated surface energies exceed their liquids' measured surface tensions), were 1.3 J/m² too high on average, and their differences hardly beat predicting none (1.15 against 1.26 J/m²). The work functions of 41 faces, nearly all of elements, were 0.31 eV off, and 0.11 eV too low on average. Works between other compounds, and the distance, are unchecked. About a fifth of the library was added after this comparison: most of its magnets, ordered alloys and semimetals, every crystal of over 24 atoms, and those with Pr, Nd or a noble gas.", "properties": {"work of separation": {"bar": "missed, with an error in a change of 1.18 J/m², against a bar of 0.45 and 1.44 for predicting no change", "least_change_taken_as_resolved": "1.45 J/m²"}, "contact potential": {"bar": "missed, with an error in a change of 0.41 eV, against a bar of 0.30 and 0.82 for predicting no change", "least_change_taken_as_resolved": "0.45 eV"}}}, "warnings": ["Nothing tests whether the two crystals would react, or whether this interface could be grown. Other faces, endings or oxygen contents can give very different values."], "caution": "Some of these results are doubtful; see the notes after them.", "substrate": {"formula": "As", "space_group": "R-3m", "lattice_lengths_A": [3.765, 3.765, 10.711], "face": "(0001)", "cells_in_the_ending": 1, "outer_planes_before_relaxing": "As, As at 1.3 Å", "bare_work_function_eV": 4.42}, "film": {"formula": "Ti2AlC", "space_group": "P6_3/mmc", "lattice_lengths_A": [3.052, 3.052, 13.682], "face": "(0001)", "cells_in_the_ending": 1, "outer_planes_before_relaxing": "Ti, C at 1.1 Å, Ti at 2.3 Å", "bare_work_function_eV": 4.72}, "fit": "13 cells of Ti₂AlC(0001) on 9 of As(0001), with [2-750] along [1-210], in 110.5 Å² and 176 atoms; the film is strained by +2.6% and +2.6% in the plane and −1.2% along its normal", "values": {"work_of_separation_J_per_m2": 3.21, "shortest_distance_across_A": 2.51, "contact_potential_eV": 0.3}, "standard_errors": {}, "definitions": {"work_of_separation_J_per_m2": "The energy to part the interface into two relaxed slabs, with the film still strained.", "shortest_distance_across_A": "The shortest distance between an atom of the substrate and one of the film.", "contact_potential_eV": "The film's work function less the substrate's, on the bare faces that join."}, "search": ["the learned potential PET-MAD, with D3's dispersion, relaxed 32 placings of 2 pairs of endings, and has a work of separation of 3.42 J/m² for this one", "As ends, before relaxing and in one cell of its face, in As, As at 1.3 Å", "Ti₂AlC ends, before relaxing and in one cell of its face, in Ti, C at 1.1 Å, Ti at 2.3 Å"], "other_endings": [], "bonding": "shortest distance across 2.51 Å (Ti–As, the film's atom first); contacts within 1.17 times their covalent radii and 0.7 Å of both atoms' shortest: Ti–As 34.4 per nm² at 2.51–3.18 Å", "structure": {"cell_A": [[11.296, 0.0, 0.0], [-5.648, 9.783, 0.0], [0.0, 0.0, 40.32]], "symbols": "As As As As As As As As As As As As As As As As As As As As As As As As As As As As As As As As As As As As As As As As As As As As As As As As As As As As As As As As As As As As As As As As As As As As As As As As Al Ti C Ti Al Ti C Ti Al Ti C Ti Al Ti C Ti Al Ti C Ti Al Ti C Ti Al Ti C Ti Al Ti C Ti Al Ti C Ti Al Ti C Ti Al Ti C Ti Al Ti C Ti Al Ti C Ti Al Ti C Ti Al Ti C Ti Al Ti C Ti Al Ti C Ti Al Ti C Ti Al Ti C Ti Al Ti C Ti Al Ti C Ti Al Ti C Ti Al Ti C Ti Al Ti C Ti Al Ti C Ti Al Ti C Ti", "substrate_atoms": 72, "positions_from_the_learned_potential_A": [[3.77, 0.0, 7.32], [1.89, 1.09, 8.62], [0.0, 2.17, 10.91], [3.77, 0.0, 12.19], [1.88, 1.09, 14.49], [-0.0, 2.18, 15.78], [2.65, 0.2, 19.75], [0.57, 1.78, 19.68], [1.89, 3.26, 7.32], [0.0, 4.35, 8.62], [-1.88, 5.44, 10.91], [1.88, 3.26, 12.19], [-0.0, 4.35, 14.49], [-1.88, 5.44, 15.79], [1.6, 3.4, 18.12], [1.18, 5.17, 19.83], [0.0, 6.52, 7.32], [-1.88, 7.61, 8.62], [-3.76, 8.7, 10.91], [-0.0, 6.52, 12.19], [-1.88, 7.61, 14.49], [-3.75, 8.68, 15.79], [0.98, 7.21, 18.57], [-1.02, 7.82, 19.79], [7.54, 0.0, 7.32], [5.65, 1.09, 8.62], [3.77, 2.17, 10.91], [7.53, 0.0, 12.19], [5.65, 1.09, 14.49], [3.74, 2.17, 15.79], [8.7, 0.46, 18.1], [5.89, 0.67, 19.85], [5.65, 3.26, 7.32], [3.77, 4.35, 8.62], [1.88, 5.44, 10.91], [5.65, 3.26, 12.19], [3.77, 4.35, 14.49], [1.89, 5.44, 15.78], [5.45, 2.74, 18.66], [3.42, 3.25, 19.85], [3.77, 6.52, 7.32], [1.89, 7.61, 8.62], [0.0, 8.7, 10.91], [3.77, 6.52, 12.19], [1.88, 7.61, 14.49], [-0.0, 8.72, 15.77], [4.35, 6.0, 19.7], [2.55, 8.55, 19.89], [0.0, 0.0, 7.32], [9.42, 1.09, 8.62], [7.53, 2.17, 10.91], [11.3, 0.0, 12.19], [9.41, 1.09, 14.49], [7.54, 2.2, 15.78], [11.12, 0.12, 17.91], [8.83, 1.89, 20.02], [-1.88, 3.26, 7.32], [7.53, 4.35, 8.62], [5.65, 5.44, 10.91], [9.41, 3.26, 12.19], [7.53, 4.35, 14.49], [5.65, 5.43, 15.79], [-1.49, 4.85, 19.77], [6.91, 4.44, 19.75], [-3.76, 6.52, 7.32], [5.65, 7.61, 8.62], [3.77, 8.7, 10.91], [7.53, 6.52, 12.19], [5.65, 7.61, 14.49], [3.77, 8.66, 15.75], [-3.68, 7.04, 19.64], [5.52, 8.28, 19.79], [3.58, 3.22, 33.0], [3.14, 4.98, 30.8], [4.88, 4.48, 29.66], [3.57, 3.22, 28.53], [3.14, 4.98, 26.31], [3.58, 3.22, 24.06], [4.87, 4.47, 22.92], [3.11, 4.98, 21.78], [1.41, 5.48, 33.0], [0.97, 7.24, 30.8], [2.7, 6.74, 29.66], [1.4, 5.48, 28.53], [0.97, 7.24, 26.31], [1.4, 5.48, 24.09], [2.68, 6.73, 22.95], [0.93, 7.27, 21.81], [0.54, 2.47, 33.0], [0.1, 4.23, 30.8], [1.84, 3.73, 29.66], [0.53, 2.47, 28.53], [0.1, 4.23, 26.31], [0.54, 2.46, 24.1], [1.83, 3.71, 22.96], [0.06, 4.24, 21.89], [-0.76, 7.74, 33.0], [-1.21, 9.5, 30.8], [0.53, 8.99, 29.66], [-0.77, 7.74, 28.53], [-1.21, 9.5, 26.31], [-0.77, 7.74, 24.1], [0.53, 8.99, 22.95], [-1.21, 9.52, 21.81], [-1.63, 4.73, 33.0], [-2.08, 6.49, 30.8], [-0.34, 5.98, 29.66], [-1.64, 4.73, 28.53], [-2.07, 6.49, 26.31], [-1.65, 4.74, 24.11], [-0.34, 6.0, 22.97], [-2.09, 6.49, 21.83], [8.79, 1.72, 33.0], [8.35, 3.48, 30.8], [-1.21, 2.97, 29.66], [8.79, 1.72, 28.53], [8.35, 3.48, 26.31], [8.78, 1.72, 24.1], [-1.21, 2.97, 22.98], [8.38, 3.52, 21.82], [2.71, 0.21, 33.0], [2.27, 1.97, 30.8], [4.01, 1.47, 29.66], [2.7, 0.21, 28.53], [2.27, 1.97, 26.31], [2.71, 0.22, 24.09], [4.02, 1.48, 22.93], [2.27, 1.92, 21.82], [-3.81, 6.99, 33.0], [-4.25, 8.74, 30.8], [-2.51, 8.24, 29.66], [-3.81, 6.99, 28.53], [-4.25, 8.75, 26.31], [-3.82, 6.99, 24.11], [-2.5, 8.24, 22.97], [-4.21, 8.71, 21.83], [6.62, 3.98, 33.0], [6.18, 5.73, 30.8], [7.92, 5.23, 29.66], [6.61, 3.98, 28.53], [6.18, 5.74, 26.31], [6.6, 3.98, 24.08], [7.91, 5.25, 22.98], [6.16, 5.76, 21.83], [5.75, 0.97, 33.0], [5.31, 2.72, 30.8], [7.05, 2.22, 29.66], [5.74, 0.97, 28.53], [5.31, 2.72, 26.31], [5.75, 0.97, 24.07], [7.06, 2.24, 22.94], [5.36, 2.71, 21.75], [5.32, 9.24, 33.0], [10.52, 1.22, 30.8], [0.97, 0.72, 29.66], [5.31, 9.24, 28.53], [10.52, 1.22, 26.31], [5.32, 9.24, 24.1], [0.97, 0.7, 22.96], [10.51, 1.23, 21.86], [4.45, 6.23, 33.0], [4.01, 7.99, 30.8], [5.75, 7.49, 29.66], [4.44, 6.23, 28.53], [4.01, 7.99, 26.31], [4.43, 6.22, 24.09], [5.74, 7.48, 22.99], [4.0, 7.94, 21.84], [2.28, 8.49, 33.0], [7.48, 0.47, 30.8], [3.57, 9.75, 29.66], [2.27, 8.49, 28.53], [7.48, 0.47, 26.31], [2.26, 8.49, 24.09], [3.59, 9.74, 22.98], [7.51, 0.48, 21.84]], "relaxed_positions_A": [[3.77, 0.0, 7.32], [1.89, 1.09, 8.62], [0.0, 2.17, 10.91], [3.77, 0.0, 12.19], [1.88, 1.09, 14.49], [-0.0, 2.18, 15.79], [2.78, 0.23, 19.76], [0.55, 1.69, 19.66], [1.89, 3.26, 7.32], [0.0, 4.35, 8.62], [-1.88, 5.44, 10.91], [1.88, 3.26, 12.19], [0.0, 4.35, 14.49], [-1.88, 5.44, 15.79], [1.55, 3.35, 18.12], [1.27, 5.16, 19.87], [0.0, 6.52, 7.32], [-1.88, 7.61, 8.62], [-3.76, 8.7, 10.91], [0.0, 6.52, 12.19], [-1.88, 7.61, 14.49], [-3.76, 8.69, 15.79], [1.03, 7.18, 18.56], [-0.92, 7.74, 19.85], [7.54, 0.0, 7.32], [5.65, 1.09, 8.62], [3.77, 2.17, 10.91], [7.53, 0.0, 12.19], [5.65, 1.09, 14.49], [3.75, 2.17, 15.8], [8.61, 0.47, 18.2], [5.9, 0.69, 19.86], [5.65, 3.26, 7.32], [3.77, 4.35, 8.62], [1.88, 5.44, 10.91], [5.65, 3.26, 12.19], [3.77, 4.35, 14.49], [1.88, 5.43, 15.77], [5.45, 2.77, 18.68], [3.38, 3.19, 19.84], [3.77, 6.52, 7.32], [1.89, 7.61, 8.62], [0.0, 8.7, 10.91], [3.77, 6.52, 12.19], [1.88, 7.61, 14.49], [-0.01, 8.7, 15.77], [4.49, 5.96, 19.74], [2.56, 8.52, 19.9], [0.0, 0.0, 7.32], [9.42, 1.09, 8.62], [7.53, 2.17, 10.91], [11.3, 0.0, 12.19], [9.41, 1.09, 14.49], [7.53, 2.19, 15.77], [11.03, 0.1, 17.91], [8.99, 2.04, 19.99], [-1.88, 3.26, 7.32], [7.53, 4.35, 8.62], [5.65, 5.44, 10.91], [9.41, 3.26, 12.19], [7.53, 4.35, 14.49], [5.65, 5.44, 15.8], [-1.42, 4.94, 19.84], [6.83, 4.52, 19.74], [-3.76, 6.52, 7.32], [5.65, 7.61, 8.62], [3.77, 8.7, 10.91], [7.53, 6.52, 12.19], [5.65, 7.61, 14.49], [3.76, 8.67, 15.74], [-3.57, 7.43, 19.66], [5.46, 8.25, 19.82], [3.6, 3.25, 33.06], [3.15, 5.01, 30.86], [4.89, 4.51, 29.72], [3.59, 3.25, 28.59], [3.15, 5.01, 26.37], [3.61, 3.25, 24.08], [4.9, 4.5, 22.96], [3.12, 5.0, 21.83], [1.42, 5.51, 33.06], [0.98, 7.27, 30.86], [2.72, 6.77, 29.72], [1.42, 5.51, 28.59], [0.98, 7.27, 26.37], [1.43, 5.52, 24.13], [2.7, 6.76, 23.0], [0.96, 7.3, 21.87], [0.55, 2.5, 33.06], [0.11, 4.26, 30.86], [1.85, 3.76, 29.72], [0.55, 2.5, 28.59], [0.11, 4.26, 26.37], [0.56, 2.5, 24.14], [1.85, 3.74, 23.0], [0.08, 4.28, 21.96], [-0.75, 7.77, 33.06], [-1.19, 9.52, 30.86], [0.55, 9.02, 29.72], [-0.76, 7.77, 28.59], [-1.19, 9.53, 26.37], [-0.75, 7.78, 24.14], [0.57, 9.03, 22.99], [-1.17, 9.54, 21.86], [-1.62, 4.76, 33.06], [-2.06, 6.51, 30.86], [-0.32, 6.01, 29.72], [-1.62, 4.76, 28.59], [-2.06, 6.52, 26.37], [-1.63, 4.77, 24.16], [-0.32, 6.03, 23.03], [-2.06, 6.52, 21.9], [8.81, 1.75, 33.06], [8.37, 3.5, 30.86], [-1.19, 3.0, 29.72], [8.8, 1.75, 28.59], [8.37, 3.51, 26.37], [8.79, 1.76, 24.13], [-1.2, 3.01, 23.03], [8.38, 3.6, 21.87], [2.73, 0.24, 33.06], [2.29, 2.0, 30.86], [4.02, 1.5, 29.72], [2.72, 0.24, 28.59], [2.29, 2.0, 26.37], [2.74, 0.26, 24.13], [4.05, 1.52, 22.95], [2.27, 1.94, 21.86], [-3.79, 7.02, 33.06], [-4.23, 8.77, 30.86], [-2.49, 8.27, 29.72], [-3.8, 7.02, 28.59], [-4.23, 8.77, 26.37], [-3.8, 7.03, 24.15], [-2.48, 8.29, 23.02], [-4.19, 8.77, 21.89], [6.64, 4.01, 33.06], [6.2, 5.76, 30.86], [7.93, 5.26, 29.72], [6.63, 4.01, 28.59], [6.2, 5.76, 26.37], [6.62, 4.01, 24.12], [7.92, 5.29, 23.02], [6.18, 5.79, 21.9], [5.77, 1.0, 33.06], [5.33, 2.75, 30.86], [7.06, 2.25, 29.72], [5.76, 1.0, 28.59], [5.33, 2.75, 26.37], [5.78, 1.0, 24.1], [7.07, 2.28, 22.96], [5.39, 2.74, 21.78], [5.33, 9.27, 33.06], [10.54, 1.25, 30.86], [0.98, 0.75, 29.72], [5.33, 9.27, 28.59], [10.54, 1.25, 26.37], [5.33, 9.27, 24.14], [0.98, 0.74, 23.01], [10.52, 1.27, 21.92], [4.46, 6.26, 33.06], [4.02, 8.02, 30.86], [5.76, 7.52, 29.72], [4.46, 6.26, 28.59], [4.02, 8.02, 26.37], [4.45, 6.25, 24.12], [5.77, 7.52, 23.04], [4.02, 7.98, 21.9], [2.29, 8.52, 33.06], [7.5, 0.49, 30.86], [3.59, 9.78, 29.72], [2.29, 8.52, 28.59], [7.5, 0.5, 26.37], [2.29, 8.52, 24.13], [3.6, 9.77, 23.01], [7.55, 0.52, 21.85]], "largest_force_eV_per_A": 0.012}, "notes_on_the_results": {"warnings": ["The interface has rearranged, moving an atom of As in As by 2.5 Å. The work includes that, and another search could end elsewhere."]}, "run_times": ["structure search with the learned potential PET-MAD and D3 (176 atoms): 315 s on 16 vCPUs (AMD EPYC).", "r²SCAN+rVV10 relaxation of a slab in our DFT code, 3 runs (72 to 176 atoms): 35 to 854 s each on 16 vCPUs (AMD EPYC, Intel Xeon).", "r²SCAN+rVV10 single point of a slab in our DFT code, 3 runs (72 to 176 atoms): 32 to 531 s each on 16 vCPUs (AMD EPYC)."]}